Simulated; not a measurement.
{"formula": "Ag2PdBr8", "space_group": "C2/m", "property": "vacancy", "of": {"defect": "Ag vacancy", "charge": 0}, "method": {"name": "r²SCAN+rVV10 supercell, relaxed in a fixed cell", "program": "dft", "known_error": "In 25 pure metals the vacancy's energy was 0.3 eV from the measured one on average and up to 1.1 eV off, and five vacancies other than O's in compounds with a gap were 0.2 to 1.1 eV too low; no alloy or metallic compound was checked, and of magnetic compounds only two oxides, whose O vacancies were 0.3 and 0.9 eV too high."}, "notes": ["Only the neutral defect was calculated, though in a crystal with a gap a charged one may cost less."], "caution": "The crystal's structure or ground state is in some doubt; see the notes after the results.", "values": {"formation_energy_with_its_atom_put_in_its_element_eV": null, "element_as": null, "change_of_net_moment_muB": null}, "structure": {"cell": {"a": 10.761, "b": 10.017, "c": 6.828, "beta": 113.5}, "sites": [["Ag", "4i", 0.1464, 0, 0.5675], ["Pd", "2a", 0, 0, 0], ["Br", "4i", 0.2404, 0, 0.2729], ["Br", "4i", 0.4086, 0, 0.8245], ["Br", "8j", 0.0653, 0.1764, 0.8028]], "relaxed_in": "r²SCAN+rVV10", "starting_structure": "a calculated one from the Alexandria database"}, "ground_state": {"method": "r²SCAN+rVV10", "program": "dft", "energy_above_hull_meV_per_atom": 82, "magnetic_order": "none"}, "notes_on_the_results": {"notes": ["Its energy isn't settled. Of the 53 atoms over 5.2 Å away, it moves 13 by more than the 0.5 Å that is allowed. The largest such move is Br's 1.01 Å, so the supercell may be too small for it, or the crystal unstable. The crystal itself has a lower form, into which the defect lets it relax. With the atom put back, the supercell of 66 atoms relaxes to 9 meV per atom under the crystal, or 0.60 eV in all. There Ag has moved furthest, by 0.83 Å, and to within 0.1 Å the space group is Cm. In a supercell of 66 atoms that repeats every 10.8 Å, the calculation gave 0.83 eV for the vacancy, against fcc Ag (space group Fm-3m). The vacancy is set against the supercell relaxed without it, which lies 0.60 eV under the undistorted crystal. The cell's net moment changed by 0.99 μB. A lone vacancy's energy in this crystal may be very different, so nothing here counts as a value. A learned potential (PET-OMat) finds the crystal itself ready to distort, as DFT does, so DFT started from the undistorted crystal. Other minima weren't looked for, and one may be lower.", "The remaining notes are on the crystal's structure and ground state.", "The crystal's relaxation moved far from the starting structure.", "In our tests on compounds of Rh, Ir, Pd, Pt or Au with oxygen or a halogen, so narrow a gap in r²SCAN+rVV10 was typically 45 to 65% narrower than HSE06's, which may itself be too wide."]}, "run_times": {"this_property": ["The learned potential PET-OMat, relaxations of a supercell with a vacancy (65 atoms, 1 defect position): 80 s on 16 vCPUs (Intel Xeon).", "r²SCAN+rVV10 relaxation in a fixed cell, 3 runs (6 k-points): from 68 s (66 atoms, 8 steps) to 1.8 min (65 atoms, 14 steps) on 16 vCPUs, summing to 4.7 min.", "r²SCAN+rVV10 single point, 5 runs: from 14 s (11 atoms, 120 k-points) to 2.3 min (65 atoms, 20 k-points, spin-polarised) on 16 vCPUs (Intel Xeon), summing to 6.1 min.", "r²SCAN+rVV10 single point (11 atoms, 36 k-points): 12 s on 4 vCPUs (Intel Xeon).", "Together these used 3.3 vCPU-hours.", "Its runs, timed or not, include those on the perfect crystal, but not any shared ones behind its element's energy."]}}